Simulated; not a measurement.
{"formula": "Y2NiGa3", "space_group": "Cm", "property": "plasma frequency and Fermi velocity", "method": {"name": "r²SCAN", "program": "The DFT code and BoltzTraP2 26.3.1", "known_error": "In our tests on 28 metals, its plasma frequencies missed the measured ones by 13% in the median and were mostly too high, most of all in the magnets Fe and FeSn, at 1.7 and 2.6 times the measured."}, "notes": ["BoltzTraP2 interpolated the bands from 1271 irreducible k-points. The sums over the Fermi surface are at 300 K, without spin–orbit coupling. The plasma frequency is Drude's, unscreened. All electrons are taken to have one mean free path λ, which isn't calculated. Correlations that make electrons heavier are left out."], "caution": "The crystal's structure or ground state is in some doubt; see the notes after the results.", "values": {"plasma_frequency_eV": 3.29, "rms_fermi_velocity_1e5_m_per_s": 4.47, "resistivity_times_mean_free_path_1e-16_ohm_m2": 21.3, "lowest_plasma_frequency_eV": 2.61, "highest_plasma_frequency_eV": 3.75, "resistivity_times_mean_free_path_along_best_axis_1e-16_ohm_m2": 17.0, "resistivity_times_mean_free_path_along_worst_axis_1e-16_ohm_m2": 32.4}, "structure": {"cell": {"a": 10.202, "b": 4.318, "c": 7.101, "beta": 133.08}, "sites": [["Y", "2a", 0, 0, 0], ["Y", "2a", 0.0815, 0, 0.5826], ["Ni", "2a", 0.3696, 0, 0.5673], ["Ga", "2a", 0.3737, 0, 0.1933], ["Ga", "2a", 0.6856, 0, 0.9716], ["Ga", "2a", 0.7144, 0, 0.4149]], "relaxed_in": "r²SCAN", "starting_structure": "a calculated one from the Alexandria database"}, "ground_state": {"method": "r²SCAN", "program": "dft", "energy_above_hull_meV_per_atom": 33, "magnetic_order": "none"}, "notes_on_the_results": {"notes": ["The plasma frequency is 3.75 eV along b, 3.42 at 3° from the normal to the ab plane and 2.61 at 3° from a, with a root mean square of 3.29. On their own k-mesh, these sums have 0.40 states per eV and atom at the Fermi level.", "The resistivity times λ is 17.0 × 10⁻¹⁶ Ω m² along b, 19.6 at 3° from the normal to the ab plane and 32.4 at 3° from a, with a harmonic mean of 21.3.", "The remaining notes are on the crystal's structure and ground state.", "The crystal lies 33 meV per atom above another structure of this formula, one built by analogy with a form of Lu₂CoGa₃, in space group P6_3/mmc."]}, "run_times": {"this_property": ["r²SCAN single point with band energies (6 atoms, 384 k-points, bands at 186 k-points): 30 s on 4 vCPUs (Intel Xeon).", "r²SCAN single point with band energies, 4 runs (6 atoms, 384 k-points): from 8 s (bands at 320 k-points) to 31 s (bands at 1,271 k-points) on 16 vCPUs, summing to 79 s.", "BoltzTraP2, band interpolation and Boltzmann transport, 3 runs (6 atoms, 4 bands): from 4 s (186 irreducible k-points) to 9 s (1,271 irreducible k-points) on 4 vCPUs (Intel Xeon), summing to 17 s.", "Together these used 24 vCPU-minutes."]}}